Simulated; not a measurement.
{"formula": "ZrMnNiSi2", "space_group": "I-4m2", "property": "Bader charges", "method": {"name": "r²SCAN, with Bader's analysis of the density", "program": "our DFT code", "known_error": "In our tests on over 100 crystals, our DFT code's and VASP's mean charges of an element differed by 0.01 e in the median, and by about 0.3 e at most, in perchlorates, where our DFT code's match a calculation with all the electrons."}, "notes": ["A Bader charge is not an oxidation state: in a salt it's usually smaller, and in an alloy it also counts how the atoms share the space.", "Our own script averages the atoms' charges, and gives any maximum of the density on a bond between two like atoms of a non-metal or metalloid to those atoms.", "Electrons between the atoms, as in an electride, count as an atom's unless the density has a maximum there.", "The remaining notes are on the crystal's structure and ground state.", "r²SCAN can give a metal moments that are too large, or that the real one lacks, and can choose the wrong order."], "caution": "The crystal's structure or ground state is in some doubt; see the notes after the results.", "structure": {"cell": {"a": 3.743, "c": 10.174}, "sites": [["Zr", "2a", 0, 0, 0], ["Mn", "2c", 0, 0.5, 0.25], ["Ni", "2d", 0, 0.5, 0.75], ["Si", "4e", 0, 0, 0.3865]], "relaxed_in": "r²SCAN", "starting_structure": "a calculated one from the Open Quantum Materials Database"}, "values": {"mean_charges_e": {"Zr": 1.62, "Mn": 0.25, "Ni": -0.53, "Si": -0.67}, "mean_basin_volumes_Å3": {"Zr": 14.1, "Mn": 11.9, "Ni": 13.3, "Si": 16.0}}, "ground_state": {"method": "r²SCAN", "program": "our DFT code", "energy_above_hull_meV_per_atom": 74, "magnetic_order": "antiferromagnetic"}, "notes_on_the_results": {"notes": ["The remaining notes are on the crystal's structure and ground state.", "In its magnetic order, a distortion strains the crystal by up to 0.8% and shifts atoms by up to 0.03 Å, which is averaged out in the structure that is given."]}, "run_times": {"this_property": ["Our DFT code, r²SCAN single point with Bader charges (10 atoms, 768 k-points, spin-polarised): 48 s on 16 vCPUs (AMD EPYC)."]}}